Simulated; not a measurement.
{"formula": "BaNiCu", "space_group": "P2_1/m", "property": "magnetic ground state among collinear orders", "method": {"name": "r²SCAN+rVV10", "program": "dft", "known_error": "On metals of V to Ni other than oxides and halides in our tests, it told rightly whether a magnet has a net moment or is an antiferromagnet in 82 of 96, made strong magnets' net moments 14% too large on average, and gave moments to 13 of 22 that have no magnetic order. Its competing phases and elements may have used any of our builds. Put on one zero, their energies agreed within 0.13 meV per atom in nine of ten, but about one magnetic run in fifty ended in another state."}, "notes": ["The moments are spins alone, and a site's is that within a sphere whose radius is about 0.4 of its atom's shortest bond.", "Plain r²SCAN's moments in the antiferromagnetic metals that we tested were about right where the measured ones are large, but 1 to 2 μB too high where those are about 2 μB or less. Plain r²SCAN also gives moments, small or large, to many metals that have no magnetic order."], "caution": "Some of these results are doubtful; see the notes after them.", "values": {"magnetic_order": "antiferromagnetic", "kind_of_order_is_decided_in_this_method": true, "net_moment_μB_per_formula_unit": 0.0, "site_moments_μB": {"Ni": [0.29, -0.29]}, "list_of_orders": [{"order": "spins opposed in none of the Ni–Ni pairs at 4.02 Å and half at 8.89 Å", "energy_meV_per_magnetic_atom": -3.1}, {"order": "the ground state's order (spins opposed in none of the Ni–Ni pairs at 4.02 Å and all at 8.89 Å)", "energy_meV_per_magnetic_atom": -2.0}, {"order": "parallel spins", "energy_meV_per_magnetic_atom": 0}, {"order": "parallel spins with another filling of the orbitals", "energy_meV_per_magnetic_atom": 5.0}]}, "structure": {"cell": {"a": 4.625, "b": 4.089, "c": 8.96, "beta": 93.55}, "sites": [["Ba", "2e", 0.2311, 0.25, 0.2774], ["Ni", "2e", 0.8742, 0.25, 0.9966], ["Cu", "2e", 0.3706, 0.25, 0.9434]], "relaxed_in": "r²SCAN+rVV10", "starting_structure": "a calculated one from the Alexandria database"}, "ground_state": {"method": "r²SCAN+rVV10", "program": "dft", "energy_above_hull_meV_per_atom": 70}, "notes_on_the_results": {"notes": ["By their coarse meshes of k-points, the list's energies can be several meV off.", "Spins are parallel out to 8.43 Å, and opposed in all of the Ni–Ni pairs at 8.96 Å and in half at 9.25 Å. The spins form alternating (001) layers, 8.9 Å apart. DFT often gives a metal weak moments that the real one lacks, so this one's may not be real.", "This is the lowest state found from 15 collinear starts. The list's distances and energies, per Ni, are from rougher runs with fewer k-points, on the structure relaxed from parallel spins. With the two compared states relaxed and with the full k-points, this state lies 5.9 meV per Ni below parallel spins. The order that is lowest in the list ends 2.0 meV per Ni above this one. The list leaves out further states, from +5.2 up."]}}